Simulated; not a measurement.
{"formula": "YF3", "space_group": "P-3c1", "property": "electric field gradients and quadrupole couplings", "method": {"name": "r²SCAN", "program": "dft", "known_error": "In our tests on 74 crystals, 83 quadrupole couplings of various elements lay typically 10% from the measured ones, and within 25% four times in five, though small ones can be far off."}, "notes": ["The gradients are for atoms at rest. Vzz is the tensor's principal value of largest size. A site's number counts its element's sites in the structure's order.", "The remaining notes are on the crystal's structure and ground state.", "A real form can lie above another if it is made at high pressure or temperature. DFT can also misrank two forms, as r²SCAN puts rutile above anatase, and hcp Co above bcc.", "The gap of a halide in r²SCAN is typically 25 to 35% too narrow, by our tests."], "caution": "Some of these results are doubtful; see the notes after them.", "values": {"sites": {"Y": {"Vzz_1e21_V_per_m2": -3.41, "asymmetry": 0.88}, "F1": {"Vzz_1e21_V_per_m2": -3.71, "asymmetry": 0.0, "Vzz_axis": "along c"}, "F2": {"Vzz_1e21_V_per_m2": -5.28, "asymmetry": 0.0, "Vzz_axis": "along c"}, "F3": {"Vzz_1e21_V_per_m2": -3.48, "asymmetry": 0.39, "Vzz_axis": "at 81° to its shortest bond (to Y)"}}}, "structure": {"cell": {"a": 6.765, "c": 6.95}, "sites": [["Y", "6f", 0.3458, 0, 0.25], ["F", "2a", 0, 0, 0.25], ["F", "4d", "1/3", "2/3", 0.1822], ["F", "12g", 0.0675, 0.3742, 0.9211]], "relaxed_in": "r²SCAN", "starting_structure": "a calculated one from the Materials Project"}, "ground_state": {"method": "r²SCAN", "program": "dft", "energy_above_hull_meV_per_atom": 27, "magnetic_order": "none"}, "notes_on_the_results": {"notes": ["By Löwdin's projections, F1's p orbital along the axis of Vzz holds 1.91 electrons, and the two across it 1.86 each on average; F2's p orbital along the axis of Vzz holds 1.91 electrons, and the two across it 1.84 each on average; F3's p orbital along the axis of Vzz holds 1.91 electrons, and the two across it 1.86 each on average. These counts move charge from anions to cations, so they compare only between sites with like neighbours, and to about 0.03 electron. In our tests an imbalance of under 0.2 electron followed the gradient poorly.", "Where the asymmetry is near 1, Vzz's sign and axis say little.", "The remaining notes are on the crystal's structure and ground state.", "The crystal lies 27 meV per atom above another structure of this formula, a measured one (COD 4124705) in space group Pnma."]}, "run_times": {"this_property": ["r²SCAN single point with electric field gradients (24 atoms, 144 k-points): 14 s on 4 vCPUs (AMD EPYC).", "r²SCAN single point (24 atoms, 144 k-points): 13 s on 4 vCPUs (AMD EPYC).", "Together these used 1.8 vCPU-minutes."]}}